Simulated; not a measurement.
{"formula": "Ba2GeSb2", "space_group": "C2/m", "property": "relaxed structure and formation energy", "method": {"name": "r²SCAN+rVV10", "program": "dft"}, "notes": ["The values with spin–orbit coupling rest on a further run, with no atom moved. All the others leave it out.", "The hull is built from a list of measured and predicted phases of these elements, in the same method. Most of those were relaxed by a learned potential and then loosely by DFT, which in a few left the potential's cell as it was.", "A label such as Ba1 counts that element's sites, in the structure's order.", "The formation energy is relative to bcc Ba, diamond Ge and rhombohedral Sb.", "Its two gaps alone don't show whether spin–orbit coupling has inverted the bands."], "caution": "Some of these results are doubtful; see the notes after them.", "structure": {"cell": {"a": 12.851, "b": 4.489, "c": 13.074, "beta": 112.3}, "sites": [["Ba", "4i", 0.0822, 0, 0.4113], ["Ba", "4i", 0.3206, 0, 0.8544], ["Ge", "4i", 0.4536, 0, 0.2322], ["Sb", "4i", 0.0718, 0, 0.8994], ["Sb", "4i", 0.3289, 0, 0.3575]], "relaxed_in": "r²SCAN+rVV10", "before_relaxation": {"source": "a calculated one from the Alexandria database", "space_group": "C2/m", "cell": {"a": 13.006, "b": 4.584, "c": 13.127, "beta": 112.08}, "sites": [["Ba", "4i", 0.084, 0, 0.4101], ["Ba", "4i", 0.3137, 0, 0.8525], ["Ge", "4i", 0.4555, 0, 0.2299], ["Sb", "4i", 0.0656, 0, 0.9014], ["Sb", "4i", 0.3323, 0, 0.359]]}}, "values": {"formation_energy_eV_per_atom": -0.925, "energy_above_hull_meV_per_atom": 57, "cohesive_energy_eV_per_atom": 3.75, "band_gap_eV": 0.0, "states_at_fermi_level_per_eV_per_atom": 0.019, "unenhanced_sommerfeld_coefficient_mJ_per_K2_per_mol_of_atoms": 0.05, "density_g_per_cm3": 5.62, "volume_Å3_per_atom": 34.89, "magnetic_order": "none", "formation_energy_with_spin_orbit_eV_per_atom": -0.927, "band_gap_with_spin_orbit_eV": 0.06, "dimensions_of_bonding": 3, "is_polar": false, "nearest_neighbours_Å": {"Ge–Sb": 2.69, "Ba–Ge": 3.21, "Ba–Sb": 3.46}, "neighbours": {"Ba1": "2 Ge at 3.21 Å, 6 Sb at 3.50 to 3.79 Å and 1 Ba at 3.68 Å", "Ba2": "7 Sb at 3.46 to 3.79 Å and 3 Ge (1 at 3.49 and 2 at 3.96 Å) [1 more Ge at 4.57 Å]", "Ge": "3 Sb (1 at 2.69 and 2 at 2.77 Å) and 5 Ba (2 at 3.21, 1 at 3.49 and 2 at 3.96 Å) [1 more Ba at 4.57 Å]", "Sb1": "2 Ge at 2.77 Å (108° apart), 6 Ba at 3.46 to 3.79 Å and 1 Sb at 3.74 Å", "Sb2": "1 Ge at 2.69 Å and 7 Ba at 3.50 to 3.79 Å"}, "lowest_mixture_of_other_formulas": [{"formula": "Ba5Sb4", "space_group": "Cmce", "share_of_atoms": 0.45, "formation_energy_eV_per_atom": -1.316, "structure_is_from": "the Materials Project"}, {"formula": "Ba3Sb4", "space_group": "Fdd2", "share_of_atoms": 0.35, "formation_energy_eV_per_atom": -1.104, "structure_is_by_analogy": true}, {"formula": "Ge", "share_of_atoms": 0.2}], "energy_above_that_mixture_meV_per_atom": 54}, "notes_on_the_results": {"notes": ["DFT reaches this structure both by itself and after a learned potential has taken the relaxation's first steps. No distortion of lower symmetry was looked for, except any that an order of spins or orbitals brings, so the crystal may be unstable against one.", "The states at the Fermi level are averaged over about 0.1 eV. The mesh of k-points doesn't resolve so few, so they and the Sommerfeld coefficient are only rough.", "The crystal lies 57 meV per atom above another structure of this formula, one built by analogy with a form of Ba₂GeAs₂, in space group P2_1/c. That structure has a formation energy of −0.982 eV per atom and 36.3 Å³ per atom, and is listed with 20 atoms in its primitive cell. On its own mesh of k-points, that structure's gap is 0.5 eV in r²SCAN+rVV10 (a full calculation, which looks between those k-points, may find it up to 1 eV narrower, or closed).", "No moments survive from a start with parallel spins.", "Any gap is under 0.05 eV, as the valence and conduction bands touch or nearly do.", "Its bands, in r²SCAN+rVV10, touch or overlap only slightly, and that functional can close a real gap."], "on_the_method": {"known_error": "On compounds with a large volume per atom in our tests, it missed measured formation enthalpies by 0.06 eV per atom and volumes by 1.7% on average. Its competing phases and elements may have used any of our builds. Put on one zero, their energies agreed within 0.13 meV per atom in nine of ten, but about one magnetic run in fifty ended in another state."}}, "run_times": {"relaxation_and_ground_state": ["The learned potential PET-MAD, first guess at the structure, which DFT may not use (10 atoms): 14 s on 4 vCPUs (Intel Xeon).", "r²SCAN+rVV10 single point, 4 runs (10 atoms): from 11 s (36 k-points, light settings) to 27 s (30 k-points, spin-polarised) on 4 vCPUs (Intel Xeon), summing to 73 s.", "r²SCAN+rVV10 single point (10 atoms, 135 k-points): 12 s on 16 vCPUs (Intel Xeon).", "r²SCAN+rVV10 relaxation, 2 runs (10 atoms): 17 s (40 k-points, 6 steps) and 21 s (54 k-points, 9 steps) on 16 vCPUs (Intel Xeon).", "r²SCAN+rVV10 single point with band energies, 4 runs (10 atoms, 100 k-points): from 6 s (bands at 10 k-points) to 25 s (bands at 78 k-points) on 16 vCPUs, summing to 63 s.", "r²SCAN+rVV10 single point with density of states (10 atoms, 64 k-points, 512-point k-mesh for the density of states): 34 s on 16 vCPUs (Intel Xeon).", "r²SCAN+rVV10+SOC single point with density of states (10 atoms, 64 k-points, 512-point k-mesh for the density of states): 2.1 min on 16 vCPUs (AMD EPYC).", "r²SCAN+rVV10+SOC single point with band energies, 2 runs (10 atoms, 64 k-points): 12 s (bands at 12 k-points) and 18 s (with a search for the band edges over many further k-points) on 16 vCPUs (AMD EPYC).", "Together these used 87 vCPU-minutes."]}}